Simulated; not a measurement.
{"formula": "BiScS3", "space_group": "P2_1/m", "property": "lattice thermal conductivity", "of": {"temperature_K": 600}, "method": {"name": "the phonons' Boltzmann equation with three-phonon, four-phonon and isotope scattering, and wave-like tunnelling between branches, on forces from r²SCAN+rVV10", "program": "The DFT code, phono3py 4.13 and FourPhonon 1.3, with our own scripts for the force constants", "known_error": "In our test of r²SCAN near 300 K on 7 crystals with such strongly damped phonons, it was typically a factor of 1.4 from the measured value, and mostly too low."}, "notes": ["The crystal is taken as perfectly ordered, and any mixing of its elements on one kind of site, as in a solid solution, would usually lower the conductivity, and greatly if their masses differ widely.", "The conductivity is a mean over directions, for the perfect lattice as it is at 0 K, whether or not that survives to this temperature.", "The force constants were fitted to the forces in 142 randomly displaced supercells, with Born charges found by perturbation theory with r²SCAN.", "The strongest bonds set the cubic forces' share, which says little of a loosely held atom.", "The carriers' medians are weighted by the heat that each mode carries, and that of the free path needn't be the product of the other two. These medians follow whichever modes still carry the heat, so more scattering can raise them.", "The carriers' speed along a direction is only its part that way, and the figures that name no direction are of the mean.", "Branches are counted from the lowest at each wavevector.", "The phonons' mesh has 765 wavevectors, and a listed mode's share of the heat is that of all its equivalent wavevectors together. The modes nearest Γ also stand for the longer waves that the mesh misses, so their shares, and those of the lowest frequencies, depend on the mesh. The four-phonon rates are sampled at random, so the lifetime and share of a mode that is scattered mostly that way can be far off.", "Tunnelling between branches is in the conductivity, and is left out of the shares of the heat and of the medians.", "The grains' walls are taken to scatter every phonon. The values by axis within one grain have the bulk crystal's tunnelling.", "An element's sites are numbered in the order in which the structure lists them.", "Wavevectors q are in the reciprocal axes of the conventional cell.", "The vibrations are calculated without spin–orbit coupling, which can shift them with such heavy atoms.", "The remaining notes are on the crystal's structure and ground state.", "Without spin–orbit coupling, the gap in r²SCAN+rVV10 of a compound of Pb, Bi or Po can be far wider than the real one, as it is in PbTe and Bi₂Te₃.", "With spin–orbit coupling a gap in r²SCAN+rVV10 is usually too narrow, so it needn't be nearer the real one than the gap without."], "caution": "Some of these results are doubtful; see the notes after them.", "values": {"conductivity_W_per_m_K": 1.5, "conductivity_by_axis_W_per_m_K": {"a": 1.2, "b": 2.3, "c": 0.94}, "principal_conductivities_W_per_m_K": [0.84, 1.4, 2.3], "isotopically_pure_conductivity_W_per_m_K": 1.5, "conductivity_in_100_nm_grains_W_per_m_K": 1.2, "conductivity_by_axis_within_one_100_nm_grain_W_per_m_K": {"a": 0.95, "b": 2.0, "c": 0.72}, "frequency_below_which_heat_is_carried_in_100_nm_grains_cm-1": {"50%": 53, "90%": 195}, "percent_of_heat_by_the_lowest_three_branches_in_100_nm_grains": 45, "lattice_thermal_diffusivity_mm2_per_s": 0.94, "isochoric_heat_capacity_MJ_per_m3_K": 1.62, "heat_carriers": {"median_free_path_nm": 12, "median_speed_km_per_s": 2.1, "median_lifetime_ps": 6.9, "percent_of_heat_capacity_that_carries_half_the_heat": 1.1}, "heat_carriers_along_the_best_direction": {"median_speed_km_per_s": 1.6, "median_lifetime_ps": 4.0, "percent_of_heat_capacity_that_carries_half_the_heat": 2.1}, "heat_carriers_along_the_worst_direction": {"median_speed_km_per_s": 1.2, "median_lifetime_ps": 9.3, "percent_of_heat_capacity_that_carries_half_the_heat": 0.37}, "frequency_below_which_heat_is_carried_cm-1": {"50%": 34, "90%": 165}, "percent_of_heat_by_frequency_cm-1": {"0 to 50": 59, "50 to 100": 18, "100 to 150": 11, "150 to 200": 5, "200 to 250": 2, "250 to 300": 2, "over 300": 3}, "percent_of_heat_by_branch": {"1": 24, "2": 19, "3": 14, "4": 5, "5": 9, "6": 2, "7 to 30": 26}, "modes_that_carry_the_most_heat": [{"branch": 1, "at": "q = (1/9, 0, −1/5)", "equivalent_wavevectors": 2, "frequency_cm-1": 12, "speed_km_per_s": 3.9, "lifetime_ps": 32, "percent_of_heat": 3.3}, {"branch": 1, "at": "q = (1/9, 0, 0)", "equivalent_wavevectors": 2, "frequency_cm-1": 14, "speed_km_per_s": 2.8, "lifetime_ps": 56, "percent_of_heat": 2.9}, {"branch": 2, "at": "q = (0, 1/17, 0)", "equivalent_wavevectors": 2, "frequency_cm-1": 13, "speed_km_per_s": 2.5, "lifetime_ps": 79, "percent_of_heat": 2.6}, {"branch": 3, "at": "q = (0, 1/17, 0)", "equivalent_wavevectors": 2, "frequency_cm-1": 24, "speed_km_per_s": 4.4, "lifetime_ps": 24, "percent_of_heat": 2.5}, {"branch": 2, "at": "q = (1/9, 0, 0)", "equivalent_wavevectors": 2, "frequency_cm-1": 14, "speed_km_per_s": 2.1, "lifetime_ps": 74, "percent_of_heat": 2.2}, {"branch": 1, "at": "q = (1/9, 1/17, 0)", "equivalent_wavevectors": 4, "frequency_cm-1": 17, "speed_km_per_s": 2.6, "lifetime_ps": 26, "percent_of_heat": 1.9}, {"branch": 3, "at": "q = (0, 0, 1/5)", "equivalent_wavevectors": 2, "frequency_cm-1": 27, "speed_km_per_s": 4.4, "lifetime_ps": 14, "percent_of_heat": 1.9}, {"branch": 2, "at": "q = (1/9, 1/17, 0)", "equivalent_wavevectors": 4, "frequency_cm-1": 19, "speed_km_per_s": 2.1, "lifetime_ps": 38, "percent_of_heat": 1.8}], "heat_capacity_weighted_anharmonic_linewidth_percent_of_frequency": 5.2, "cubic_forces_at_classical_thermal_displacements_percent_of_harmonic": 27, "four_phonon_percent_of_heat_carrying_phonons_scattering": 15, "tunnelling_percent_of_conductivity": 17}, "structure": {"cell": {"a": 6.365, "b": 3.831, "c": 10.6, "beta": 103.85}, "sites": [["Bi", "2e", 0.1316, 0.25, 0.1599], ["Sc", "2e", 0.2622, 0.25, 0.5174], ["S", "2e", 0.5184, 0.25, 0.3557], ["S", "2e", 0.7262, 0.25, 0.9698], ["S", "2e", 0.9536, 0.25, 0.6301]], "relaxed_in": "r²SCAN+rVV10", "starting_structure": "a calculated one from the Alexandria database"}, "ground_state": {"method": "r²SCAN+rVV10", "program": "dft", "energy_above_hull_meV_per_atom": 50, "magnetic_order": "none"}, "notes_on_the_results": {"notes": ["The direction of the lowest principal value lies 24° from c.", "The conductivity would be 16% higher without four-phonon scattering, and 2% lower in the relaxation-time approximation.", "Our own correction for the longest sound waves, which phono3py's mesh samples poorly, gives 11% of the conductivity.", "Tunnelling isn't calculated again for the mean values without four-phonon scattering, with one isotope of each element and in grains, but is held at 0.26 W/(m K).", "By the fitted force constants, the lowest optical mode at Γ is 42 cm⁻¹, moving the atoms mostly along a, with 90% of its kinetic energy on Bi; and the lowest mode of the waves that double the cell, at q = (0, 0, 1/2), is 14 cm⁻¹, moving the atoms mostly along a, with 51% of its kinetic energy on Bi, 32% on S (12% on S1 and 11% on S3) and 18% on Sc. Under 40 cm⁻¹ the fit can be off by tens of cm⁻¹, and can hide a weak instability.", "At 600 K its phonons are strongly damped. Heat then also shifts their frequencies, which is left out, and can change the value by a third or more.", "In its harmonic spectrum, by frozen waves, a mode at Γ or on the zone's boundary is too soft, beside the calculation's noise, to be sure of its frequency or that it's real."]}, "run_times": {"this_property": ["Drawing of randomly displaced supercells: 1 s on 4 vCPUs (AMD EPYC).", "r²SCAN+rVV10 single point, 146 runs: from 8 s (30 atoms, 12 k-points) to 41 s (50 atoms, 2×2×2 k-mesh) on 16 vCPUs, summing to 36 min.", "r²SCAN DFPT permittivity and Born charges with their ground state (10 atoms, 60 k-points, further k-points of its own for the field's response): 23 s on 16 vCPUs (AMD EPYC).", "phono3py and FourPhonon, phonon Boltzmann transport with three-phonon scattering and randomly sampled four-phonon processes, after a fit of force constants to given forces (10 atoms, 765 three-phonon q-points): 5.2 min on 16 vCPUs (AMD EPYC).", "Together these used 11 vCPU-hours."]}}